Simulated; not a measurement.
{"formula": "Ag2GeSbS4", "space_group": "Pmn2_1", "property": "band gap", "method": {"name": "HSE06, without phonons or spin–orbit coupling, but for the values that name the coupling", "program": "dft", "known_error": "In our tests HSE06 closed several narrow gaps, of up to 0.3 eV, and an optical one of 0.75 eV. A zero can also be false where the real crystal has a lower symmetry."}, "notes": ["The calculation keeps the crystal's symmetry, so it could miss a gap that needs orbitals or charges to order, or atoms to pair."], "caution": "The crystal's structure or ground state is in some doubt; see the notes after the results.", "values": {"band_gap_eV": 0.0, "band_gap_with_spin_orbit_eV": 0.0}, "structure": {"cell": {"a": 8.938, "b": 6.484, "c": 6.566}, "sites": [["Ag", "4b", 0.2372, 0.1519, 0], ["Ge", "2a", 0, 0.3597, 0.5165], ["Sb", "2a", 0, 0.6922, 0.9718], ["S", "2a", 0, 0.3211, 0.8649], ["S", "2a", 0, 0.6953, 0.4637], ["S", "4b", 0.209, 0.2172, 0.391]], "relaxed_in": "r²SCAN", "starting_structure": "a calculated one from the Alexandria database"}, "ground_state": {"method": "r²SCAN", "program": "dft", "energy_above_hull_meV_per_atom": 118, "band_gap_eV": 0.0, "band_gap_with_spin_orbit_eV": 0.0, "magnetic_order": "none"}, "notes_on_the_results": {"notes": ["When HSE06 is made self-consistent with spin–orbit coupling, there is still no gap.", "The remaining notes are on the crystal's structure and ground state.", "The crystal's relaxation moved far from the starting structure.", "Started from a learned potential's guess instead, DFT relaxes the crystal into another form, with space group Pmn2_1 and 22.67 Å³ per atom, which is 26 meV per atom lower, and which the energy above the hull doesn't count."]}, "run_times": {"this_property": ["HSE06 single point with band energies (16 atoms, 54 k-points, bands at 11 k-points): 50 s on 16 vCPUs (Intel Xeon).", "HSE06 single point (16 atoms, 54 k-points): 17 s on 16 vCPUs (AMD EPYC).", "r²SCAN+SOC single point with band energies (16 atoms, 72 k-points, with a search for the band edges over many further k-points): 33 s on 16 vCPUs (Intel Xeon).", "HSE06+SOC single point with band energies (16 atoms, 54 k-points, bands at 3 k-points): 8.3 min on 16 vCPUs (Intel Xeon).", "Together these used 2.7 vCPU-hours."]}}